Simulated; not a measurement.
{"formula": "BaSrZn3", "space_group": "Cmcm", "property": "relaxed structure and formation energy", "method": {"name": "r²SCAN+rVV10", "program": "dft", "known_error": "On layered crystals in our tests, it missed measured formation enthalpies by 0.08 eV per atom and volumes by 1.9% on average. Its competing phases and elements may have used any of our builds. Put on one zero, their energies agreed within 0.13 meV per atom in nine of ten, but about one magnetic run in fifty ended in another state."}, "notes": ["A learned potential took the relaxation's first steps, and DFT finished it. No distortion of lower symmetry was looked for, except any that an order of spins or orbitals brings, so the crystal may be unstable against one.", "The hull is built from a list of measured and predicted phases of these elements, in the same method. Most of those were relaxed by a learned potential and then loosely by DFT, which in a few left the potential's cell as it was.", "The states at the Fermi level are averaged over about 0.1 eV.", "A label such as Zn1 counts that element's sites, in the structure's order.", "Our list of phases has no other structure of this formula, so none was compared."], "caution": "Some of these results are doubtful; see the notes after them.", "values": {"formation_energy_eV_per_atom": -0.194, "energy_above_hull_meV_per_atom": 22, "cohesive_energy_eV_per_atom": 2.04, "band_gap_eV": 0.0, "states_at_fermi_level_per_eV_per_atom": 0.8, "unenhanced_sommerfeld_coefficient_mJ_per_K2_per_mol_of_atoms": 1.89, "density_g_per_cm3": 4.79, "volume_Å3_per_atom": 29.2, "magnetic_order": "none", "dimensions_of_bonding": 2, "is_polar": false, "nearest_neighbours_Å": {"Zn–Zn": 2.57, "Sr–Zn": 3.33, "Ba–Zn": 3.41}, "neighbours": {"Ba": "6 Zn (4 at 3.41 and 2 at 3.42 Å) and 2 Ba at 4.31 Å", "Sr": "12 Zn at 3.33 to 3.39 Å", "Zn1": "2 Zn at 2.60 Å (121° apart), 2 Sr at 3.38 Å and 4 Ba at 3.41 Å", "Zn2": "3 Zn (1 at 2.57 and 2 at 2.59 Å) and 6 Sr (2 at 3.33 and 4 at 3.37 Å)", "Zn3": "3 Zn (1 at 2.57 and 2 at 2.60 Å), 4 Sr at 3.39 Å and 2 Ba at 3.42 Å"}, "lowest_mixture_of_other_formulas": [{"formula": "SrZn2", "space_group": "Imma", "share_of_atoms": 0.6, "formation_energy_eV_per_atom": -0.238, "structure_is_from": "the Materials Project"}, {"formula": "Ba2Zn3", "space_group": "Immm", "share_of_atoms": 0.25, "formation_energy_eV_per_atom": -0.208, "structure_is_from": "Alexandria"}, {"formula": "Ba2Zn", "space_group": "I4/mmm", "share_of_atoms": 0.15, "formation_energy_eV_per_atom": -0.144, "structure_is_from": "the Materials Project"}], "energy_above_that_mixture_meV_per_atom": 22}, "structure": {"cell": {"a": 4.31, "b": 30.02, "c": 4.513}, "sites": [["Ba", "4c", 0, 0.1956, 0.25], ["Sr", "4c", 0, 0.9367, 0.25], ["Zn", "4c", 0, 0.3501, 0.25], ["Zn", "4c", 0, 0.5213, 0.25], ["Zn", "4c", 0, 0.607, 0.25]], "relaxed_in": "r²SCAN+rVV10", "before_relaxation": {"source": "a calculated one from the Alexandria database", "space_group": "Cmcm", "cell": {"a": 4.374, "b": 30.448, "c": 4.58}, "sites": [["Ba", "4c", 0, 0.1963, 0.25], ["Sr", "4c", 0, 0.9366, 0.25], ["Zn", "4c", 0, 0.3484, 0.25], ["Zn", "4c", 0, 0.5214, 0.25], ["Zn", "4c", 0, 0.6076, 0.25]]}}, "notes_on_the_results": {"notes": ["The strongest bonds, judged by their lengths, form layers, and the shortest contact between those is Ba–Ba at 4.52 Å.", "The formation energy is relative to bcc Ba, fcc Sr (ferromagnetic in r²SCAN+rVV10, unlike the real metal; the moments lower that metal by about 8 meV per Sr atom) and hcp Zn.", "The relaxed crystal is itself among the listed phases, one from Alexandria.", "No lower state came from starting with parallel spins.", "The Ba–Ba contact of 4.52 Å isn't counted as a bond, but is at most 5% longer than the bonds in Ba metal, so the crystal's bonding may well be three-dimensional after all."]}, "run_times": {"relaxation_and_ground_state": ["The learned potential PET-MAD, first guess at the structure, which DFT may not use (10 atoms): 10 s on 4 vCPUs (AMD EPYC).", "r²SCAN+rVV10 single point, 2 runs (10 atoms): 12 s (120 k-points, light settings) and 30 s (30 k-points, spin-polarised) on 4 vCPUs (AMD EPYC).", "r²SCAN+rVV10 single point, 3 runs (10 atoms): from 11 s to 11 s (both of those: 120 k-points, spin-polarised, light settings) on 16 vCPUs (AMD EPYC), summing to 33 s.", "r²SCAN+rVV10 relaxation (10 atoms, 140 k-points, 6 steps): 13 s on 16 vCPUs (AMD EPYC).", "r²SCAN+rVV10 single point with band energies (10 atoms, 243 k-points, bands at 166 k-points): 13 s on 16 vCPUs (AMD EPYC).", "Together these used 19 vCPU-minutes."]}}